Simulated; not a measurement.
{"fragment": "ScCp2", "formula": "ScC10H10", "abbreviations": {"Cp": "cyclopentadienyl, C5H5"}, "face": "ScSi(010)", "about": "Part of a network of reactions for the thermal atomic layer deposition of ScSi on itself. The slab was cut from the crystal at rev-vdW-DF2's lattice (a = 3.975, b = 9.870, c = 3.658 Å), and is 7.6 Å thick, with its lowest 50% of atoms held and Sc and Si outermost. In rev-vdW-DF2 it had the lowest surface energy of 26 endings of 9 low-index faces that aren't polar, each in its smallest cell, at chemical potentials midway between those of the film's equilibria with its two neighbouring solids. In rev-vdW-DF2's tests of this slab with Cl, CO and an adatom, a finer k-mesh than the energies' moved an energy of adsorption by up to 0.01 eV (0.6%), a wider cell (where the site was the same) by 0.007 eV (0.3%), and more held layers by 0.02 eV (1.1%), where the percentages are of those energies' mean size. Its low work function can bring the program's warning of density in the vacuum, but 7.5 Å more vacuum moved the energies of HN(CH₃)₂, CH₃ and Br by at most 0.001 eV (0.1% of their binding).", "method": "Plane-wave PAW DFT. rev-vdW-DF2 made the structures and vibrations, from starts that learned potentials proposed, and r²SCAN+rVV10, optB88-vdW and RPBE are single points on those structures. optB88-vdW is close kin to rev-vdW-DF2, so their agreement shows little, and RPBE has no dispersion, so it binds large fragments too weakly. A star marks what is adsorbed. Each fragment is alone in its cell on a clean face, where a film that grows is crowded and rough. Energies are electronic, with no zero-point energy unless they say so. The slab is Sc44Si44, with its lowest 44 atoms held, in a cell of 1.60 nm² by 27.5 Å, with a dipole correction. Its k-mesh is 2×2 shifted for structures and 2×2 shifted for energies, which are extrapolated from a Gaussian smearing of 0.2 eV. Each energy had a search for lower electronic states. rev-vdW-DF2's also tested for a magnet, and the other methods have spin only where it found one. Free molecules and solids were relaxed in rev-vdW-DF2 too, in cells and meshes of their own, and each method has one cutoff for them and the slab. Atoms count as bonded within 1.22 times the sum of their covalent radii plus 0.1 Å, and hollows of different stacking aren't told apart. Wavenumbers are with the slab held still, so by the reduced mass the stretch of a bond to one of its atoms is too low, by up to about half where that atom is much the lighter.", "search": "The learned potential PET-MAD relaxed 112 starts, which were made by docking it at random sites. It then tried 96 changes to the lowest. Another learned potential relaxed 144 more starts. DFT relaxed 3 of the proposed structures.", "known_errors": ["Against 9 binding energies of H, O and small molecules on Ru, Rh and Ir, derived from measurements, the mean absolute error was 0.33 eV (29% of the mean size) in rev-vdW-DF2, 0.49 (43%) in r²SCAN+rVV10, 0.33 (29%) in optB88-vdW and 0.29 (25%) in RPBE. In rev-vdW-DF2, all of them were too strong. RPBE's error is mostly that of NH₃ and two alkanes, which it binds too weakly or not at all. In rev-vdW-DF2, 7 differences between them of over 0.2 eV (0.61 on average) were 25% off, and 100% had the right sign. So rev-vdW-DF2 missed our pass mark (0.2 eV and 25%, with differences under 50% off and 85% right in sign). Trends between faces are barely tested. No measured case had a halogen, a precursor or a large ligand, or was on Mo or a compound.", "In all 26 whole reactions that were checked against tabulated enthalpies (of metal halides, carbonyls and RuO₄), all four methods put the way from the gaseous precursor to the film too far uphill, by a mean 1.6 to 1.9 eV a molecule (47% to 57% of the mean size). Their spread doesn't show this error, and how it's shared among the steps is unknown.", "A random 75 early fragments were searched again, about three times as hard and from another seed. In rev-vdW-DF2 that found a state over 0.1 eV lower (3% of a mean formation energy) in 6 of them, by at most 0.8 eV. The larger ones among them had had about 50 to 65 starts on PET-MAD, where later ones have 112."], "formation_energy_eV": {"reaction": "Sc(solid) + 10 CH4(g) → ScCp2* + 15 H2(g)", "rev-vdW-DF2": 7.65, "r²SCAN+rVV10": 8.9, "optB88-vdW": 7.49, "RPBE": 10.58, "range": "3.09 eV, 36% of their mean size (1.41 eV without RPBE)", "signs": "agree"}, "in_rev-vdW-DF2": {"bonded": "Sc to 4 Sc and 1 Si; C to 1 Sc (×4); H to 1 Sc (×4)", "bonds_to_the_slab_Å": {"Sc1–Si(s)": [2.79], "Sc1–Sc(s)": [3.53, 3.53, 3.53, 3.53], "C6–Sc(s)": [2.58], "H7–Sc(s)": [2.18], "C8–Sc(s)": [2.6], "H9–Sc(s)": [2.19], "C12–Sc(s)": [2.6], "H13–Sc(s)": [2.19], "C14–Sc(s)": [2.58], "H15–Sc(s)": [2.18]}, "own_bonds_Å": {"Sc1–C2": 2.55, "Sc1–C4": 2.5, "C2–C4": 1.41, "Sc1–C6": 2.44, "C4–C6": 1.43, "Sc1–C8": 2.43, "C6–C8": 1.46, "Sc1–C10": 2.49, "C2–C10": 1.41, "C8–C10": 1.43, "Sc1–C12": 2.43, "Sc1–C14": 2.44, "C12–C14": 1.46, "Sc1–C16": 2.5, "C14–C16": 1.43, "Sc1–C18": 2.55, "C16–C18": 1.41, "Sc1–C20": 2.49, "C12–C20": 1.43, "C18–C20": 1.41}, "bader_charge_e": -0.51, "bader_charges_e": {"Sc1": 1.45, "C2": -0.1, "C4": -0.15, "C6": -0.33, "C8": -0.33, "C10": -0.15, "C12": -0.33, "C14": -0.33, "C16": -0.15, "C18": -0.1, "C20": -0.15}, "work_function_eV": {"clean": 2.94, "with_it": 2.81}, "d_band_centre_of_the_bonded_atoms_when_clean_eV": 1.38, "largest_move_of_a_slab_atom_Å": 0.09, "wavenumbers_cm-1": "58 70 72 114 117 129 132 135 203 239 245 246 267 309 335 577 592 596 600 753 754 756 774 779 790 816 820 869 882 887 902 906 910 914 920 1023 1024 1042 1046 1048 1053 1092 1097 1180 1181 1265 1267 1350 1350 1396 1400 1403 1406 2768 2771 2784 2786 3114 3117 3118 3119 3143 3156", "structure_Å": "Sc1 0.00 0.00 2.37; C2 0.90 -1.20 4.43; H3 0.67 -0.86 5.43; C4 2.00 -0.77 3.65; H5 2.76 -0.06 3.96; C6 1.96 -1.45 2.39; H7 2.88 -1.77 1.85; C8 0.77 -2.31 2.41; H9 0.77 -3.29 1.88; C10 0.13 -2.11 3.68; H11 -0.77 -2.61 4.01; C12 -0.77 2.31 2.41; H13 -0.77 3.29 1.88; C14 -1.96 1.45 2.40; H15 -2.88 1.77 1.86; C16 -1.99 0.77 3.66; H17 -2.76 0.06 3.97; C18 -0.89 1.20 4.43; H19 -0.66 0.86 5.43; C20 -0.13 2.11 3.68; H21 0.78 2.61 4.01; Si(s) 0.00 0.00 -0.42; Sc(s) -2.62 0.54 0.07; Sc(s) -0.30 -2.66 0.07; Sc(s) 0.30 2.66 0.07; Sc(s) 2.62 -0.54 0.07"}, "run_times": ["a search for a fragment's poses with the learned potential PET-MAD (109 atoms): 1,163 s on 16 vCPUs (AMD EPYC).", "relaxations with a learned potential, and not DFT (109 atoms): 36 s on one shared H100.", "rev-vdW-DF2 relaxation of a slab, 4 runs (88 to 109 atoms): 95 to 2,928 s each on 16 vCPUs (AMD EPYC, Intel Xeon).", "rev-vdW-DF2 single point on a slab, with a search for lower electronic states, 3 runs (88 to 109 atoms): 34 to 317 s each on 16 vCPUs (AMD EPYC, Intel Xeon).", "r²SCAN+rVV10 single point on a slab, with a search for lower electronic states, 2 runs (88 to 109 atoms): 116 to 173 s each on 16 vCPUs (AMD EPYC, Intel Xeon).", "optB88-vdW single point on a slab, with a search for lower electronic states, 2 runs (88 to 109 atoms): 49 to 61 s each on 16 vCPUs (AMD EPYC).", "RPBE single point on a slab, with a search for lower electronic states, 2 runs (88 to 109 atoms): 46 to 48 s each on 16 vCPUs (Intel Xeon).", "rev-vdW-DF2 force constants of an adsorbate by finite differences in the DFT code, 4 runs (109 atoms): 671 to 1,976 s each on 16 vCPUs (AMD EPYC, Intel Xeon)."]}